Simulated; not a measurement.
{"formula": "YSc2NpO8", "space_group": "Cmmm", "property": "relaxed structure and formation energy", "method": {"name": "r²SCAN", "program": "dft", "known_error": "On compounds of Pa to Cm in our tests, with or without rVV10, it missed over 50 measured formation enthalpies by 0.07 to 0.08 eV per atom and 147 volumes by 2.2% on average."}, "notes": ["A learned potential took the relaxation's first steps, and DFT finished it. No distortion of lower symmetry was looked for, except any that an order of spins or orbitals brings, so the crystal may be unstable against one.", "The values with spin–orbit coupling rest on a further run, with no atom moved. All the others leave it out. With Pa to Cm we haven't tested the coupling's effect on the formation energy against measurement, and it can differ much between functionals and between programs.", "The hull is built from a list of measured and predicted phases of these elements, in the same method. Most of those were relaxed by a learned potential and then loosely by DFT, which in a few left the potential's cell as it was.", "In our tests the cohesive energies of 22 transition metals missed by 0.4 eV per atom on average, and a compound carries its elements' errors in proportion.", "In our tests the cohesive energies of Th to Cm missed by up to 1 eV per atom.", "A label such as O1 counts that element's sites, in the structure's order.", "Our list of phases has no other structure of this formula, so none was compared.", "Neptunium has no stable isotope, so this crystal is radioactive.", "Where empty 5f levels set the gap, that in r²SCAN can be far narrower than a hybrid functional's, and we haven't tested it against measurement.", "With spin–orbit coupling a gap in r²SCAN is usually too narrow, so it needn't be nearer the real one than the gap without."], "values": {"formation_energy_eV_per_atom": -3.368, "energy_above_hull_meV_per_atom": 88, "cohesive_energy_eV_per_atom": 6.64, "band_gap_eV": 1.06, "gap_is_direct": false, "least_direct_gap_eV": 1.09, "density_g_per_cm3": 5.65, "volume_Å3_per_atom": 13.31, "magnetic_order": "none", "formation_energy_with_spin_orbit_eV_per_atom": -3.403, "band_gap_with_spin_orbit_eV": 0.92, "least_direct_gap_with_spin_orbit_eV": 0.95, "dimensions_of_bonding": 3, "is_polar": false, "nearest_neighbours_Å": {"Np–O": 1.98, "Sc–O": 2.01, "Y–O": 2.18}, "neighbours": {"Y": "6 O (2 at 2.18 and 4 at 2.28 Å) [YO₆ octahedron, angles 72 to 108°]", "Sc": "6 O (2 at 2.01, 2 at 2.12 and 2 at 2.33 Å) [ScO₆ octahedron, uneven bonds, angles 78 to 102°]", "Np": "6 O (2 at 1.98 and 4 at 2.03 Å) [NpO₆ octahedron, angles 82 to 98°]", "O1": "2 Sc at 2.01 Å and 1 Y at 2.18 Å", "O2": "1 Np at 1.98 Å and 2 Sc at 2.33 Å", "O3": "1 Np at 2.03 Å, 1 Sc at 2.12 Å and 1 Y at 2.28 Å"}, "shortest_distances_of_other_pairs_Å": {"Sc–Sc": 3.13, "Y–Np": 3.38, "Y–Sc": 3.77, "Sc–Np": 3.88}, "lowest_mixture_of_other_formulas": [{"formula": "Sc2NpO6", "space_group": "P4_2/mnm", "share_of_atoms": 0.562, "formation_energy_eV_per_atom": -3.502, "structure_is_from": "Alexandria"}, {"formula": "Y6NpO12", "space_group": "R-3", "share_of_atoms": 0.264, "formation_energy_eV_per_atom": -3.783, "structure_is_by_analogy": true}, {"formula": "Sc6NpO12", "space_group": "R-3", "share_of_atoms": 0.132, "formation_energy_eV_per_atom": -3.69, "structure_is_from": "Alexandria"}, {"formula": "O2", "space_group": "C2/m", "share_of_atoms": 0.042, "formation_energy_eV_per_atom": -0.028, "structure_is_from": "the Materials Project"}], "energy_above_that_mixture_meV_per_atom": 88}, "structure": {"cell": {"a": 6.865, "b": 6.886, "c": 6.758}, "sites": [["Y", "2a", 0, 0, 0], ["Sc", "4l", 0, 0.5, 0.2314], ["Np", "2d", 0, 0, 0.5], ["O", "4i", 0, 0.317, 0], ["O", "4j", 0, 0.2879, 0.5], ["O", "8o", 0.1946, 0, 0.2736]], "relaxed_in": "r²SCAN", "before_relaxation": {"source": "a calculated one from the Alexandria database", "space_group": "Cmmm", "cell": {"a": 6.935, "b": 6.962, "c": 6.802}, "sites": [["Y", "2a", 0, 0, 0], ["Sc", "4l", 0, 0.5, 0.2308], ["Np", "2d", 0, 0, 0.5], ["O", "4i", 0, 0.3174, 0], ["O", "4j", 0, 0.2869, 0.5], ["O", "8o", 0.1947, 0, 0.2733]]}}, "notes_on_the_results": {"notes": ["Through its 6 O, Y shares edges with 2 Np, and corners with 8 Sc. Through its 6 O, Sc shares edges with 2 Sc, and corners with 4 Y and 4 Np. Through its 6 O, Np shares edges with 2 Y, and corners with 8 Sc.", "The formation energy is relative to hcp Y (ferromagnetic in r²SCAN, unlike the real metal; the moments lower that metal by about 40 meV per Y atom), hcp Sc (ferromagnetic in r²SCAN, unlike the real metal; the moments lower that metal by about 40 meV per Sc atom), α-Np and O₂ molecules.", "No moments survive from a start with parallel spins.", "The band gap is indirect, from a point near k = (0.63, 0, 0.5) to the zone-boundary point k = (0, 1, 0.5). The least direct gap lies at the zone-boundary point k = (0, 1, 0.5). Here k is in the reciprocal axes of the conventional cell."]}, "run_times": {"relaxation_and_ground_state": ["The learned potential PET-OMat, first guess at the structure, which DFT may not use (12 atoms): 9 s on 4 vCPUs (AMD EPYC).", "r²SCAN single point, 3 runs (12 atoms): from 8 s (32 k-points) to 26 s (256 k-points) on 4 vCPUs (Intel Xeon), summing to 59 s.", "r²SCAN single point (12 atoms, 72 k-points, spin-polarised): 13 s on 16 vCPUs (AMD EPYC).", "r²SCAN relaxation (12 atoms, 72 k-points, 8 steps): 40 s on 4 vCPUs (Intel Xeon).", "r²SCAN single point with band energies, 2 runs (12 atoms, 72 k-points): 20 s (bands at 39 k-points) and 26 s (bands at 91 k-points) on 4 vCPUs (Intel Xeon).", "r²SCAN+SOC single point with band energies, 2 runs (12 atoms, 32 k-points): 8 s (bands at 13 k-points) and 89 s (with a search for the band edges over many further k-points) on 16 vCPUs.", "Together these used 40 vCPU-minutes."]}}